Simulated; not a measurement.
{"formula": "Mg7Pt2Au2", "space_group": "Imm2", "property": "electric field gradients and quadrupole couplings", "method": {"name": "r²SCAN", "program": "dft", "known_error": "These runs use's own PAW data, which differ from the ground state's."}, "notes": ["The gradients are for atoms at rest. Vzz is the tensor's principal value of largest size. A coupling is the size of eQVzz/h, for the isotope's tabulated quadrupole moment Q (Stone, IAEA, INDC(NDS)-0833, 2021). A site's number counts its element's sites in the structure's order.", "Spin–orbit coupling is left out, which can move the gradients at and beside Pt and Au. In our tests it moved some heavy elements' by next to nothing, and Bi's in Bi₂Se₃ by over half.", "We haven't compared a gradient at Pt with measurement, so the known error doesn't cover it."], "caution": "Some of these results are doubtful; see the notes after them.", "structure": {"cell": {"a": 4.273, "b": 12.548, "c": 7.457}, "sites": [["Mg", "2a", 0, 0, 0], ["Mg", "4d", 0, 0.1399, 0.3566], ["Mg", "4d", 0, 0.3282, 0.5833], ["Mg", "4d", 0, 0.358, 0.1609], ["Pt", "4d", 0, 0.2082, 0.8835], ["Au", "2a", 0, 0, 0.6379], ["Au", "2b", 0, 0.5, 0.8027]], "relaxed_in": "r²SCAN", "starting_structure": "a calculated one from the Alexandria database"}, "values": {"sites": {"Mg1": {"Vzz_1e21_V_per_m2": 2.09, "asymmetry": 0.79, "isotope": "25Mg", "quadrupole_coupling_size_MHz": 10.1, "highest_NQR_line_MHz": 2.76}, "Mg2": {"Vzz_1e21_V_per_m2": 1.43, "asymmetry": 0.08, "isotope": "25Mg", "quadrupole_coupling_size_MHz": 6.9, "highest_NQR_line_MHz": 2.07}, "Mg3": {"Vzz_1e21_V_per_m2": 1.15, "asymmetry": 0.53, "isotope": "25Mg", "quadrupole_coupling_size_MHz": 5.53, "highest_NQR_line_MHz": 1.58}, "Mg4": {"Vzz_1e21_V_per_m2": -0.31, "asymmetry": 0.52, "isotope": "25Mg", "quadrupole_coupling_size_MHz": 1.49, "highest_NQR_line_MHz": 0.427}, "Pt": {"Vzz_1e21_V_per_m2": -6.58, "asymmetry": 0.41}, "Au1": {"Vzz_1e21_V_per_m2": 8.78, "asymmetry": 0.42, "Vzz_axis": "along a", "isotope": "197Au", "quadrupole_coupling_size_MHz": 116, "highest_NQR_line_MHz": 59.8}, "Au2": {"Vzz_1e21_V_per_m2": -6.55, "asymmetry": 0.36, "Vzz_axis": "along c", "isotope": "197Au", "quadrupole_coupling_size_MHz": 86.7, "highest_NQR_line_MHz": 44.3}}}, "ground_state": {"method": "r²SCAN", "program": "dft", "energy_above_hull_meV_per_atom": 14, "magnetic_order": "none"}, "notes_on_the_results": {"notes": ["At Au1, a coarser mesh of k-points changes the gradient by 7%.", "At Au2, a coarser mesh of k-points changes the gradient by 9%.", "By Löwdin's projections in the DFT code, Au1's d orbitals hold 9.85 electrons, and dxy + dx²−y² − (dxz + dyz)/2 − dz² is −0.01, with z along the axis of Vzz; Au2's d orbitals hold 9.83 electrons, and dxy + dx²−y² − (dxz + dyz)/2 − dz² is 0.00, with z along the axis of Vzz. These counts move charge from anions to cations, so they compare only between sites with like neighbours, and to about 0.03 electron. A positive imbalance makes Vzz more positive, but uneven p orbitals, which aren't counted, often outweigh it.", "The gradient at Pt is what is left of large parts that cancel.", "The gradient at Au1 and Au2 is less sure than the known error says. Those of linear gold(I) were 11 to 38% too small, and those of square-planar gold(III) up to 1.9 mm/s off, most of all where the measured one is near zero.", "At Mg1, Mg2, Mg3, Mg4 and Pt, a coarser mesh of k-points may change the gradient by up to a quarter, or by 0.04 × 10²¹ V/m² where it is small."]}, "run_times": {"this_property": ["r²SCAN single point with electric field gradients (11 atoms, 960 k-points): 2.4 min on 4 vCPUs (Intel Xeon).", "r²SCAN single point with electric field gradients on a coarser k-mesh as a check (11 atoms, 480 k-points): 35 s on 4 vCPUs (Intel Xeon).", "r²SCAN single point (11 atoms, 480 k-points): 45 s on 4 vCPUs (AMD EPYC).", "Together these used 15 vCPU-minutes."]}}